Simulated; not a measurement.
{"formula": "CaMgNi", "space_group": "P-62m", "property": "electric field gradients and quadrupole couplings", "method": {"name": "r²SCAN", "program": "our DFT code", "known_error": "In our tests on 74 crystals, 83 quadrupole couplings of various elements lay typically 10% from the measured ones, and within 25% four times in five, though small ones can be far off."}, "notes": ["The gradients are for atoms at rest. Vzz is the tensor's principal value of largest size. A coupling is the size of eQVzz/h, for the isotope's tabulated quadrupole moment Q (Stone, IAEA, INDC(NDS)-0833, 2021). A site's number counts its element's sites in the structure's order."], "caution": "Some of these results are doubtful; see the notes after them.", "values": {"sites": {"Ca": {"Vzz_1e21_V_per_m2": -0.81, "asymmetry": 0.04, "isotope": "43Ca", "quadrupole_coupling_size_MHz": 0.804, "highest_NQR_line_MHz": 0.172}, "Mg": {"Vzz_1e21_V_per_m2": -0.63, "asymmetry": 0.42, "Vzz_axis": "at right angles to c", "isotope": "25Mg", "quadrupole_coupling_size_MHz": 3.04, "highest_NQR_line_MHz": 0.884}, "Ni1": {"Vzz_1e21_V_per_m2": null}, "Ni2": {"Vzz_1e21_V_per_m2": 1.44, "asymmetry": 0.0, "isotope": "61Ni", "quadrupole_coupling_size_MHz": 5.66, "highest_NQR_line_MHz": 2.83}}}, "structure": {"cell": {"a": 7.245, "c": 4.139}, "sites": [["Ca", "3f", 0.4137, 0, 0], ["Mg", "3g", 0.7577, 0, 0.5], ["Ni", "1a", 0, 0, 0], ["Ni", "2d", "1/3", "2/3", 0.5]], "relaxed_in": "r²SCAN", "starting_structure": "a calculated one from the Alexandria database"}, "ground_state": {"method": "r²SCAN", "program": "our DFT code", "energy_above_hull_meV_per_atom": 77, "magnetic_order": "none"}, "notes_on_the_results": {"notes": ["In 10²¹ V/m², Vzz comes out as +0.31 (asymmetry 0.00) at Ni1. That isn't given as a value, since it changes much with the k-points.", "The gradient at Ni2 is less sure than the known error says. In our repeats of gradients over 0.3 × 10²¹ V/m² that passed our other checks, our DFT code's and VASP's sizes differed by over a quarter at 17 of 48 sites of Ni and 12 of 44 of Ir, against 4% of all others.", "At Ca and Ni2, a coarser mesh of k-points may change the gradient by up to a quarter, or by 0.04 × 10²¹ V/m² where it is small.", "The remaining notes are on the crystal's structure and ground state.", "Another structure of this formula, one built by analogy with a form of CaMgPd, in space group Pnma, lies 9 meV per atom below the crystal."]}, "run_times": {"this_property": ["Our DFT code, r²SCAN single point with electric field gradients (9 atoms, 2,880 k-points): 20 s on 16 vCPUs (AMD EPYC).", "Our DFT code, r²SCAN single point with electric field gradients (9 atoms, 1,215 k-points): 33 s on 4 vCPUs (AMD EPYC).", "Together these used 7.5 vCPU-minutes."]}}